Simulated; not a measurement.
{"formula": "Y3AgAu2In3", "space_group": "P-62m", "property": "optical response and colour of a metal", "method": {"name": "r²SCAN", "program": "dft", "known_error": "In our tests on 21 metals, its reflectance near 633 nm missed the measured one by 4 percentage points in the median, but by 19 to 28 in copper, TiN and AuAl₂, and in an earlier test by 38 in VN."}, "notes": ["The spectrum is that of independent particles, without local fields or spin–orbit coupling. The free electrons' damping isn't calculated, but taken as 0.1 eV. The transitions between bands are smeared by 0.1 eV, and their lifetimes, which would smooth peaks and dips, are left out.", "A reflectance is a flat surface's at normal incidence, and the colour is that of its mirror reflection in daylight. They and ε are means over polarisations. The film is free-standing and has that mean ε, and the sunlight is AM1.5G. The sphere is far smaller than the wavelength, and a value for a range is a mean over photon energy. The dip is the lowest clear local minimum from 390 to 750 nm, and its place is only rough.", "r²SCAN puts the filled d bands of Au too high, so any transitions from them begin too low, in a true metal by some tenths of an eV.", "The lowest plasmon is taken as the first energy at which ε₁ rises through zero with an ε₂ under 2, or under 5 if that zero is sharp. The strongest peak of energy loss can lie far higher. Over 8 eV ε₁ often grazes zero, so the plasmon can be many eV wide, and another zero could have counted. Its energy hasn't been tested against measurement."], "values": {"unscreened_plasma_energy_of_free_electrons_eV": 3.56, "least_unscreened_plasma_energy_over_polarisations_eV": 2.03, "polarisation_of_plasmon_and_onset": "along c", "lowest_plasmon_eV": 12.32, "interband_onset_eV": null, "reflectance_percent": {"450 nm": 48, "550 nm": 53, "633 nm": 60, "650 nm": 59}, "permittivity_at_633_nm": {"ε1": -2.0, "ε2": 24}, "dip_in_reflectance": {"wavelength_nm": 510, "reflectance_percent": 46}, "interband_ε2": {"0.5 eV": 14, "0.75 eV": 16, "1 eV": 45, "1.25 eV": 46, "1.5 eV": 29, "2 eV": 22, "3 eV": 18, "5 eV": 5.4}, "plasmonic_quality_−ε1/ε2_at_633_nm": 0.08, "colour_CIELAB": {"L*": 78, "a*": 6, "b*": 5, "C*": 8}, "sunlight_absorbed_by_an_opaque_piece_percent": 41, "daylight_through_a_10_nm_film_percent": 26, "width_of_hyperbolic_range_eV": 0.2, "absorption_of_a_small_sphere_in_water_um2_per_um3": {"400 to 700 nm": 15, "700 to 1350 nm": 3.9}, "mean_interband_ε2_from_800_to_2500_nm": 32}, "structure": {"cell": {"a": 7.769, "c": 3.934}, "sites": [["Y", "3f", 0.4079, 0, 0], ["Ag", "1a", 0, 0, 0], ["Au", "2d", "1/3", "2/3", 0.5], ["In", "3g", 0.7398, 0, 0.5]], "relaxed_in": "r²SCAN", "starting_structure": "a calculated one from the Open Quantum Materials Database"}, "ground_state": {"method": "r²SCAN", "program": "dft", "energy_above_hull_meV_per_atom": 0, "magnetic_order": "none"}, "notes_on_the_results": {"notes": ["The free electrons' plasma energy is 3.56 eV (2.0 across c and 5.5 along c). The plasmon is given for light polarised along c, where the crystal conducts best. That polarisation's ε₁ first rises through zero at 0.78 eV, but with an ε₂ of 20 that is too damped to count as a plasmon. The lowest zero that is sharp, or has little loss, is the plasmon at 12.32 eV.", "Up to 8 eV, the mean ε₂ of the transitions between bands has local peaks of 50 at 1.1 eV and 18 at 2.9 eV. For light polarised along c, the ε₂ of the transitions between bands is already over 1 at 0.3 eV, the lowest energy that is looked at, so no onset is given. A clear window, in which it stays under 1 just above the plasmon, is looked for only where the plasmon lies under 5 eV.", "At 633 nm, by axis, ε is 0.36 + 30i across c and −6.7 + 11i along c.", "Between 0.5 and 5 eV, a small sphere of it in water absorbs with its most prominent peak at 2.32 eV, where its cross-section for each volume is 19 μm² per μm³ and ε is −0.86 + 8.0i for the polarisation that absorbs most. By 5 eV that cross-section has risen further, to 94. The sphere's plasmon needs ε₁ near −3.5 and a small ε₂.", "From 0.52 eV to 0.72 eV the crystal is hyperbolic: ε₁ is negative for one polarisation and positive for another, and in both larger in size than ε₂. The loss matters least at 0.67 eV, where ε is 35 + 17i across c and −28 + 14i along c. Its lower end is set by the positive ε₁, and just beyond it ε is 20 + 21i across c. Its upper end is set by the negative ε₁, and just beyond it ε is −12 + 15i along c."]}, "run_times": {"this_property": ["r²SCAN single point with independent-particle optics (9 atoms, 396 k-points, 139 bands, k·p interpolation between the k-points): 90 s on 4 vCPUs (AMD EPYC)."]}}